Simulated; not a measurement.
{"fragment": "BH2OC(CF3)(CHC(CF3)(O))", "formula": "BC5H3O2F6", "face": "Ir(100)", "about": "Part of a network of reactions for the thermal atomic layer deposition of Ir on itself. The slab was cut from the crystal at rev-vdW-DF2's lattice (a = 3.859 Å), and is 7.7 Å thick, with its lowest 60% of atoms held. In rev-vdW-DF2 its surface energy is 22% above that of the lowest face that was tried, (111). In rev-vdW-DF2's tests of this slab with Cl, CO and an adatom, a finer k-mesh than the energies' moved an energy of adsorption by up to 0.009 eV (0.5%), a wider cell (where the site was the same) by 0.02 eV (0.9%), and more held layers by 0.06 eV (3.3%), where the percentages are of those energies' mean size. This face is as it was cut. A real clean Ir(100) takes on a denser, nearly hexagonal top layer, which many adsorbates undo, and which wasn't calculated.", "method": "Plane-wave PAW DFT. rev-vdW-DF2 made the structures and vibrations, from starts that learned potentials proposed, and r²SCAN+rVV10, optB88-vdW and RPBE are single points on those structures. optB88-vdW is close kin to rev-vdW-DF2, so their agreement shows little, and RPBE has no dispersion, so it binds large fragments too weakly. A star marks what is adsorbed. Each fragment is alone in its cell on a clean face, where a film that grows is crowded and rough. Energies are electronic, with no zero-point energy unless they say so. The slab is Ir125, with its lowest 75 atoms held, in a cell of 1.86 nm² by 25 Å, with a dipole correction. Its k-mesh is 2×2 shifted for structures and 3×3 shifted for energies, which are extrapolated from a Gaussian smearing of 0.2 eV. Each energy had a search for lower electronic states. rev-vdW-DF2's also tested for a magnet, and the other methods have spin only where it found one. Free molecules and solids were relaxed in rev-vdW-DF2 too, in cells and meshes of their own, and each method has one cutoff for them and the slab. Atoms count as bonded within 1.22 times the sum of their covalent radii plus 0.1 Å, and hollows of different stacking aren't told apart. Wavenumbers are with the slab held still, so by the reduced mass the stretch of a bond to one of its atoms is too low, by up to about half where that atom is much the lighter.", "search": "The learned potential PET-MAD relaxed 112 starts, which were made by docking it at random sites. It then tried 96 changes to the lowest. Another learned potential relaxed 144 more starts. DFT relaxed 2 of the proposed structures.", "known_errors": ["Against 9 binding energies of H, O and small molecules on Ru, Rh and Ir, derived from measurements, the mean absolute error was 0.33 eV (29% of the mean size) in rev-vdW-DF2, 0.49 (43%) in r²SCAN+rVV10, 0.33 (29%) in optB88-vdW and 0.29 (25%) in RPBE. In rev-vdW-DF2, all of them were too strong. RPBE's error is mostly that of NH₃ and two alkanes, which it binds too weakly or not at all. In rev-vdW-DF2, 7 differences between them of over 0.2 eV (0.61 on average) were 25% off, and 100% had the right sign. So rev-vdW-DF2 missed our pass mark (0.2 eV and 25%, with differences under 50% off and 85% right in sign). Trends between faces are barely tested. No measured case had a halogen, a precursor or a large ligand, or was on Mo or a compound.", "A random 75 early fragments were searched again, about three times as hard and from another seed. In rev-vdW-DF2 that found a state over 0.1 eV lower (3% of a mean formation energy) in 6 of them, by at most 0.8 eV. The larger ones among them had had about 50 to 65 starts on PET-MAD, where later ones have 112."], "first_starts_that_became_something_else_on_PET-MAD": {"BOC(CF3)(CHC(CF3)(O))* + 2 H*": 57, "BHOC(CF3)(CHC(CF3)(O))* + H*": 29, "cyclo[BH2OC(CF3)CHC(CF3)O]*": 5, "cyclo[BC(CF3)(CHC(CF3)(O))O]* + 2 H*": 3, "others": 11}, "adsorption_energy_eV": {"reaction": "BH2OC(CF3)(CHC(CF3)(O))(g) → BH2OC(CF3)(CHC(CF3)(O))*", "rev-vdW-DF2": -1.8, "r²SCAN+rVV10": -2.46, "optB88-vdW": -1.71, "RPBE": 0.46, "range": "2.92 eV, 182% of their mean size (0.75 eV without RPBE)", "signs": "differ, but only by RPBE's"}, "formation_energy_eV": {"reaction": "BH3(g) + 2 H2O(g) + 5 CH4(g) + 6 HF(g) → BH2OC(CF3)(CHC(CF3)(O))* + 15 H2(g)", "rev-vdW-DF2": 6.38, "r²SCAN+rVV10": 6.52, "optB88-vdW": 6.26, "RPBE": 10.5, "range": "4.24 eV, 57% of their mean size (0.26 eV without RPBE)", "signs": "agree"}, "desorption": {"about": "Whole, by detailed balance with an ideal gas, assuming that every collision sticks with no barrier, on 15 sites a nm². It may react sooner. The adsorbate's atoms vibrate harmonically on a rigid slab, with imaginary modes and those under 50 cm⁻¹ raised to that, which understates the entropy of what is loosely bound.", "°C": [200, 300, 400], "rev-vdW-DF2_zero_point_change_on_adsorbing_eV": -0.22, "free_energy_of_adsorption_at_10_Pa_eV": {"rev-vdW-DF2": [-0.48, -0.18, 0.13], "r²SCAN+rVV10": [-1.14, -0.83, -0.53], "optB88-vdW": [-0.39, -0.08, 0.22]}, "log10_rate_constant_per_s": {"rev-vdW-DF2": [-1.4, 2.2, 4.6], "r²SCAN+rVV10": [-8.4, -3.6, -0.3], "optB88-vdW": [-0.4, 3.0, 5.3], "range": [8.0, 6.6, 5.6]}, "unbound_at_this_structure_or_too_weakly_bound_for_a_rate_in": ["RPBE"]}, "in_rev-vdW-DF2": {"bonded": "B to 2 Ir; H to 1 Ir; O to 1 Ir; C to 1 Ir (×3); O to 2 Ir", "bonds_to_the_slab_Å": {"B1–Ir(s)": [2.18, 2.35], "H2–Ir(s)": [1.73], "O4–Ir(s)": [2.18], "C5–Ir(s)": [2.14], "C6–Ir(s)": [2.11], "C8–Ir(s)": [2.1], "O9–Ir(s)": [2.18, 2.27]}, "own_bonds_Å": {"B1–H2": 1.45, "B1–H3": 1.2, "B1–O4": 1.48, "O4–C5": 1.46, "C5–C6": 1.57, "C6–C8": 1.53, "C8–O9": 1.46, "C8–C10": 1.55, "C10–F11": 1.35, "C10–F12": 1.35, "C10–F13": 1.36, "C5–C14": 1.54, "C14–F15": 1.35, "C14–F16": 1.35, "C14–F17": 1.36}, "bader_charge_e": -0.95, "bader_charges_e": {"B1": 1.45, "O4": -1.14, "C5": 0.34, "C6": -0.11, "C8": 0.34, "O9": -0.86, "C10": 1.76, "F11": -0.63, "F12": -0.64, "F13": -0.61, "C14": 1.76, "F15": -0.64, "F16": -0.64, "F17": -0.61}, "work_function_eV": {"clean": 5.81, "with_it": 5.94}, "d_band_centre_of_the_bonded_atoms_when_clean_eV": -2.03, "largest_move_of_a_slab_atom_Å": 0.16, "wavenumbers_cm-1": "45 63 67 69 74 88 136 169 180 195 231 244 267 310 321 357 382 404 422 439 485 498 528 534 536 545 577 582 631 679 690 718 766 819 847 869 919 960 997 1013 1050 1069 1087 1108 1113 1164 1174 1257 1639 2569 2962", "structure_Å": "B1 0.00 0.00 1.88; H2 -1.26 -0.70 1.73; H3 -0.16 0.85 2.71; O4 1.28 -0.72 2.09; C5 1.83 -2.07 1.95; C6 3.39 -2.13 1.91; H7 3.75 -2.91 2.61; C8 4.37 -0.95 1.82; O9 5.76 -1.35 1.63; C10 4.42 -0.03 3.07; F11 3.26 0.63 3.26; F12 5.40 0.89 2.99; F13 4.65 -0.78 4.17; C14 1.28 -2.85 3.15; F15 -0.07 -2.84 3.19; F16 1.69 -4.14 3.13; F17 1.72 -2.31 4.31; Ir(s) -1.59 -0.10 0.15; Ir(s) 1.18 0.03 0.05; Ir(s) 1.14 -2.81 0.06; Ir(s) 3.79 -2.83 -0.04; Ir(s) 3.86 -0.05 -0.01; Ir(s) 6.53 -2.82 0.08; Ir(s) 6.56 -0.05 0.07"}, "doubts": ["Some of these results are doubtful; see the notes after them."], "notes_on_the_results": {"doubts": ["In DFT 1 of its 2 starts didn't stay whole, and the lowest of those became BHOC(CF3)(CHC(CF3)(O))* + H*, so this minimum may be a high and short-lived one, whose energy is no guide to how strongly the face binds it."]}, "run_times": ["a search for a fragment's poses with the learned potential PET-MAD (142 atoms): 2,451 s on 16 vCPUs (Intel Xeon).", "relaxations with a learned potential, and not DFT (142 atoms): 59 s on one shared H100.", "rev-vdW-DF2 relaxation of a slab, 3 runs (125 to 142 atoms): 186 to 1,111 s each on 16 vCPUs (AMD EPYC, Intel Xeon).", "a run of the DFT code that needed more memory, 2 runs (125 to 142 atoms): 450 to 540 s each on 16 vCPUs (Intel Xeon).", "rev-vdW-DF2 single point on a slab, with a search for lower electronic states, 2 runs (125 to 142 atoms): 611 to 863 s each on 32 vCPUs (AMD EPYC, Intel Xeon).", "r²SCAN+rVV10 single point on a slab, with a search for lower electronic states, 2 runs (125 to 142 atoms): 405 to 619 s each on 16 vCPUs (AMD EPYC).", "optB88-vdW single point on a slab, with a search for lower electronic states, 2 runs (125 to 142 atoms): 155 to 272 s each on 16 vCPUs (AMD EPYC).", "RPBE single point on a slab, with a search for lower electronic states, 2 runs (125 to 142 atoms): 231 to 266 s each on 16 vCPUs (AMD EPYC, Intel Xeon).", "rev-vdW-DF2 single point on a slab, with a search for lower electronic states (125 atoms): 291 s on 16 vCPUs (Intel Xeon).", "rev-vdW-DF2 force constants of an adsorbate by finite differences in the DFT code, 3 runs (142 atoms): 1,687 to 1,955 s each on 16 vCPUs (AMD EPYC, Intel Xeon)."]}